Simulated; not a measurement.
{"formula": "CeGdZn2As2O2", "space_group": "P4mm", "property": "refractive index and optical absorption", "method": {"name": "r²SCAN by independent particles, moved to HSE06's gap, without excitons, local fields, phonons or spin–orbit coupling", "program": "dft", "known_error": "We have no test on magnets, and in our tests on 54 other crystals with direct gaps over 1.2 eV, it missed the refractive index measured below the gap by 3% on average."}, "notes": ["Spin–orbit coupling, which is left out, splits a partly filled f shell, and may change the gap and this spectrum markedly.", "The onsets share the error of HSE06's gap. We have no test on such magnets, and in our tests on 44 magnetic insulators of 3d metals HSE06 missed the measured gap by 0.7 eV on average.", "The remaining notes are on the crystal's structure and ground state.", "r²SCAN leaves the 4f electron of trivalent Ce at the Fermi level, which can make an insulator a metal. A partly filled 4f shell has several states in r²SCAN, and a calculation can end in one that is up to 0.1 eV per atom above the lowest.", "Beside the open 4f shell of trivalent Ce, Eu or Yb, the gap in r²SCAN usually opens at the 4f levels, and was 4 to 8 times too narrow in our tests on five oxides.", "r²SCAN can choose the wrong magnetic order, or give one to a crystal that really has none."], "caution": "Some of these results are doubtful; see the notes after them.", "structure": {"cell": {"a": 4.01, "c": 8.981}, "sites": [["Ce", "1a", 0, 0, 0], ["Gd", "1b", 0.5, 0.5, 0.2591], ["Zn", "2c", 0.5, 0, 0.6301], ["As", "1a", 0, 0, 0.4552], ["As", "1b", 0.5, 0.5, 0.805], ["O", "2c", 0.5, 0, 0.1365]], "relaxed_in": "r²SCAN", "starting_structure": "a calculated one from the Open Quantum Materials Database"}, "values": {"refractive_index_at_long_wavelengths": 2.85, "electronic_permittivity": 8.12, "refractive_index_at_589_nm": 3.14, "refractive_index_at_589_nm_by_polarisation": {"across c": 3.15, "along c": 3.12}, "birefringence_at_long_wavelengths": 0.152, "birefringence_at_589_nm": 0.074, "abbe_number": null, "onset_of_direct_absorption_at_1_per_μm_eV": 1.52, "onset_above_band_gap_eV": 0.01, "onset_of_direct_absorption_at_10_per_μm_eV": 3.63, "direct_absorption_at_589_nm_per_μm": 0.79, "efficiency_of_an_ideal_solar_cell_0.5_μm_thick_by_direct_absorption_percent": 24.5}, "ground_state": {"method": "r²SCAN", "program": "dft", "energy_above_hull_meV_per_atom": 3, "magnetic_order": "ferrimagnetic", "kind_of_order_is_decided_in_this_method": false}, "notes_on_the_results": {"notes": ["Every transition is moved up by 1.35 eV, which makes the least direct gap 1.50 eV, as in HSE06. That is also its band gap.", "The transition across r²SCAN's least direct gap, at Γ, is forbidden or nearly so: its Kane energy 2|p|²/m is under 0.01 eV. The first transition at that point whose mean Kane energy is 1 eV or more lies 1.58 eV higher.", "Some polarisation reaches 1 per μm at 1.50 eV, and at 2.20 eV all of them do, a spread of 0.69 eV. By axis, it is first reached at 1.51 eV across c and 2.14 eV along c. In between, the strongest absorption falls back to 0.96 per μm, at 1.97 eV.", "Up to 9 eV, the mean ε₂, smoothed by 0.1 eV, has peaks of 0.52 at 1.6 eV, 1.4 at 2.3 eV and 16 at 5.0 eV.", "Light of 589 nm lies above the direct gap, so the index there is the real part of a complex one, which we haven't tested and which can change fast with the wavelength. The mean index rises by 0.1332 from 656 to 486 nm, for an Abbe number of 16.1, which doesn't count, since the crystal absorbs at or near those wavelengths.", "Sunlight (AM1.5G) offers 28.9 mA/cm² above the band gap of 1.50 eV, of which a film 500 nm thick on a mirror, with no reflection at its front, absorbs 22.2. With only the radiative loss of a perfect absorber with that gap, a film's efficiency would be 24.5%. That is as uncertain as the absorption near the edge.", "The shift exceeds the gap that it corrects, so the strength of the absorption near the edge is uncertain. Where that absorption is strong, the index is uncertain too, even at long wavelengths. In a magnet one shift for all transitions is crude, and those within an ion's own shell, which colour many such crystals, are missing. Its magnetic order, with its orbitals, has less symmetry than the given structure, and so adds to any difference between polarisations. Domains, or warmth, would average that part out. r²SCAN misplaces the f levels of Ce and Gd, so the transitions from or to them are unreliable.", "The order of its spins splits polarisations that the given structure makes alike, so the spread of the onsets is unsure, and the birefringence may owe something to that order.", "The remaining notes are on the crystal's structure and ground state.", "The magnetic order is undecided, since the lowest states are too close to rank with confidence.", "A distortion to a lower symmetry shifts atoms by up to 0.03 Å, which is averaged out in the structure that is given."]}, "run_times": {"this_property": ["HSE06 single point with band energies, with its SCF unconverged (8 atoms, 60 k-points, bands at 8 k-points, spin-polarised): 50 s on 16 vCPUs (Intel Xeon).", "HSE06 single point with band energies (8 atoms, 60 k-points, bands at 8 k-points, spin-polarised): 6.6 min on 16 vCPUs (AMD EPYC).", "r²SCAN single point with independent-particle optics, 2 runs (8 atoms, 252 k-points, spin-polarised): 5.1 min (1 k-point for the optics, 35 empty bands) and 30 min (54 empty bands, k·p interpolation between the k-points) on 4 vCPUs (AMD EPYC).", "Together these used 4.3 vCPU-hours."]}}